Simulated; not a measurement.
{"fragment": "CH2NH2", "formula": "CH4N", "face": "NiSi₂(111)", "about": "Part of a network of reactions for the thermal atomic layer deposition of NiSi2 on itself. The slab was cut from the crystal at rev-vdW-DF2's lattice (a = 5.437 Å), and is 10.9 Å thick, with its lowest 50% of atoms held and Si outermost. In rev-vdW-DF2 it had the lowest surface energy of 18 endings of 9 low-index faces that aren't polar, each in its smallest cell, at chemical potentials midway between those of the film's equilibria with its two neighbouring solids. In rev-vdW-DF2's tests of this slab with Cl, CO and an adatom, a finer k-mesh than the energies' moved an energy of adsorption by up to 0.02 eV (2.5%), a wider cell (where the site was the same) by 0.009 eV (1.1%), and more held layers by 0.01 eV (1.2%), where the percentages are of those energies' mean size.", "method": "Plane-wave PAW DFT. rev-vdW-DF2 made the structures and vibrations, from starts that learned potentials proposed, and r²SCAN+rVV10, optB88-vdW and RPBE are single points on those structures. optB88-vdW is close kin to rev-vdW-DF2, so their agreement shows little, and RPBE has no dispersion, so it binds large fragments too weakly. A star marks what is adsorbed. Each fragment is alone in its cell on a clean face, where a film that grows is crowded and rough. Energies are electronic, with no zero-point energy unless they say so. The slab is Ni36Si72, with its lowest 54 atoms held, in a cell of 1.15 nm² by 27.5 Å, with a dipole correction. Its k-mesh is 2×2 shifted for structures and 3×3 shifted for energies, which are extrapolated from a Gaussian smearing of 0.2 eV. Each energy had a search for lower electronic states. rev-vdW-DF2's also tested for a magnet, and the other methods have spin only where it found one. Free molecules and solids were relaxed in rev-vdW-DF2 too, in cells and meshes of their own, and each method has one cutoff for them and the slab. Atoms count as bonded within 1.22 times the sum of their covalent radii plus 0.1 Å, and hollows of different stacking aren't told apart. Wavenumbers are with the slab held still, so by the reduced mass the stretch of a bond to one of its atoms is too low, by up to about half where that atom is much the lighter.", "search": "The learned potential PET-MAD relaxed 40 starts, which were made by docking it at random sites. It then tried 16 changes to the lowest. Another learned potential relaxed 96 more starts. DFT relaxed 4 of the proposed structures.", "known_errors": ["Against 9 binding energies of H, O and small molecules on Ru, Rh and Ir, derived from measurements, the mean absolute error was 0.33 eV (29% of the mean size) in rev-vdW-DF2, 0.49 (43%) in r²SCAN+rVV10, 0.33 (29%) in optB88-vdW and 0.29 (25%) in RPBE. In rev-vdW-DF2, all of them were too strong. RPBE's error is mostly that of NH₃ and two alkanes, which it binds too weakly or not at all. In rev-vdW-DF2, 7 differences between them of over 0.2 eV (0.61 on average) were 25% off, and 100% had the right sign. So rev-vdW-DF2 missed our pass mark (0.2 eV and 25%, with differences under 50% off and 85% right in sign). Trends between faces are barely tested. No measured case had a halogen, a precursor or a large ligand, or was on Mo or a compound.", "A random 75 early fragments were searched again, about three times as hard and from another seed. In rev-vdW-DF2 that found a state over 0.1 eV lower (3% of a mean formation energy) in 6 of them, by at most 0.8 eV. The larger ones among them had had about 50 to 65 starts on PET-MAD, where later ones have 112."], "formation_energy_eV": {"reaction": "CH4(g) + NH3(g) → CH2NH2* + 1.5 H2(g)", "rev-vdW-DF2": 0.56, "r²SCAN+rVV10": 0.58, "optB88-vdW": 0.52, "RPBE": 1.16, "range": "0.64 eV, 91% of their mean size (0.06 eV without RPBE)", "signs": "agree"}, "in_rev-vdW-DF2": {"bonded": "C to 1 Si", "bonds_to_the_slab_Å": {"C1–Si(s)": [1.95]}, "own_bonds_Å": {"C1–H2": 1.1, "C1–H3": 1.1, "C1–N4": 1.44, "N4–H5": 1.02, "N4–H6": 1.02}, "bader_charge_e": -0.47, "bader_charges_e": {"C1": -0.24, "H2": 0.03, "H3": 0.03, "N4": -0.97, "H5": 0.34, "H6": 0.34}, "work_function_eV": {"clean": 4.74, "with_it": 4.77}, "largest_move_of_a_slab_atom_Å": 0.04, "poses_and_their_eV_above_it_on_the_structures_mesh": [["C to 1 Si", 0.0], ["C to 1 Si", 0.1]], "structure_Å": "C1 0.00 0.00 1.98; H2 0.05 1.06 2.30; H3 0.94 -0.48 2.30; N4 -1.12 -0.65 2.61; H5 -2.02 -0.21 2.37; H6 -1.18 -1.65 2.36; Si(s) 0.03 0.01 0.03"}, "run_times": ["a search for a fragment's poses with the learned potential PET-MAD (114 atoms): 273 s on 16 vCPUs (Intel Xeon).", "relaxations with a learned potential, and not DFT (114 atoms): 9 s on one shared H100.", "rev-vdW-DF2 relaxation of a slab, 5 runs (108 to 114 atoms): 33 to 227 s each on 16 vCPUs (AMD EPYC, Intel Xeon).", "rev-vdW-DF2 single point on a slab, with a search for lower electronic states, 3 runs (108 to 114 atoms): 26 to 361 s each on 16 vCPUs (AMD EPYC).", "r²SCAN+rVV10 single point on a slab, with a search for lower electronic states, 2 runs (108 to 114 atoms): 128 to 186 s each on 16 vCPUs (AMD EPYC).", "optB88-vdW single point on a slab, with a search for lower electronic states, 2 runs (108 to 114 atoms): 47 to 54 s each on 16 vCPUs (AMD EPYC).", "RPBE single point on a slab, with a search for lower electronic states, 2 runs (108 to 114 atoms): 37 to 45 s each on 16 vCPUs (AMD EPYC).", "rev-vdW-DF2 force constants of an adsorbate by finite differences in the DFT code (114 atoms): 1,585 s on 16 vCPUs (Intel Xeon)."]}